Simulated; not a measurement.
{"formula": "PuAm2O6", "space_group": "P-3m1", "property": "plasma frequency and Fermi velocity", "method": {"name": "r²SCAN+U (U = 1 eV on Pu)", "program": "The DFT code and BoltzTraP2 26.3.1", "known_error": "In our tests on 28 metals, its plasma frequencies missed the measured ones by 13% in the median and were mostly too high, most of all in the magnets Fe and FeSn, at 1.7 and 2.6 times the measured."}, "notes": ["BoltzTraP2 interpolated the bands from 204 irreducible k-points. The sums over the Fermi surface are at 300 K, without spin–orbit coupling. The plasma frequency is Drude's, unscreened. All electrons are taken to have one mean free path λ, which isn't calculated. Correlations that make electrons heavier are left out.", "In reality an actinide's 5f bands are much changed by spin–orbit coupling and by correlation, which are left out, so these figures are only a rough guide wherever those bands reach the Fermi level.", "These figures depend on the U, and this method can leave a real Mott insulator metallic.", "These are the figures of the magnetic order that is given, and can change much with that order.", "The remaining notes are on the crystal's structure and ground state.", "Nearly all the compounds of Am from which the hull is built are copies of like elements' compounds, so a missing competing phase is likelier than usual.", "A partly filled 5f shell has several states in r²SCAN, and a calculation can end in one that is up to 0.1 eV per atom above the lowest, with another gap and another ranking of the magnetic orders. In our tests against measurement, r²SCAN bound trivalent americium too weakly, by about 0.8 eV for each Am atom, and tetravalent by 0.4. So it can make americium divalent where it really isn't.", "The ground state's moments on plutonium and americium are the spins alone, without the orbital moments that spin–orbit coupling brings. The real moments on plutonium and americium, and their order, may be quite different, or they may vanish.", "r²SCAN+U can choose the wrong magnetic order, or give one to a crystal that really has none."], "caution": "The crystal's structure or ground state is in some doubt; see the notes after the results.", "structure": {"cell": {"a": 3.804, "c": 9.378}, "sites": [["Pu", "1a", 0, 0, 0], ["Am", "2d", "1/3", "2/3", 0.334], ["O", "2c", 0, 0, 0.2507], ["O", "2d", "1/3", "2/3", 0.0804], ["O", "2d", "1/3", "2/3", 0.5826]], "relaxed_in": "r²SCAN+U (U = 1 eV on Pu)", "starting_structure": "a guess, made by putting other elements into another crystal's structure, with its cell estimated from like compounds, by learned potentials and a fit to DFT's volumes"}, "values": {"plasma_frequency_eV": 2.06, "rms_fermi_velocity_1e5_m_per_s": 1.92, "resistivity_times_mean_free_path_1e-16_ohm_m2": 22.7, "lowest_plasma_frequency_eV": 1.25, "highest_plasma_frequency_eV": 2.37, "resistivity_times_mean_free_path_along_best_axis_1e-16_ohm_m2": 17.4, "resistivity_times_mean_free_path_along_worst_axis_1e-16_ohm_m2": 57.7, "spin_polarisation_of_current_percent": 100}, "ground_state": {"method": "r²SCAN+U", "program": "dft", "energy_above_hull_meV_per_atom": 7, "magnetic_order": "ferromagnetic"}, "notes_on_the_results": {"notes": ["The plasma frequency is 2.37 eV in the ab plane and 1.25 along c, with a root mean square of 2.06.", "The resistivity times λ is 17.4 × 10⁻¹⁶ Ω m² in the ab plane and 57.7 along c, with a harmonic mean of 22.7.", "The mean plasma frequency is 2.06 eV for the majority spin and 0.00 eV for the minority spin, which add in squares. In these sums the two spins have 0.57 and 0.00 states per eV and atom. With one relaxation time, the current's spin polarisation is 100%, in favour of the majority spin.", "The remaining notes are on the crystal's structure and ground state.", "r²SCAN puts the filled 5f levels of americium too high and the empty ones too low, which can close a gap, and then makes its magnetic order unreliable. Such salts are usually insulators, so the real crystal may well have a gap."]}, "run_times": {"this_property": ["r²SCAN+U single point with band energies, 3 runs (9 atoms, 882 k-points, spin-polarised): from 31 s (bands at 69 k-points) to 53 s (bands at 204 k-points) on 16 vCPUs, summing to 2.0 min.", "BoltzTraP2, band interpolation and Boltzmann transport, 2 runs (9 atoms, 6 bands): 3 s (69 irreducible k-points) and 4 s (204 irreducible k-points) on 4 vCPUs (Intel Xeon).", "Together these used 33 vCPU-minutes."]}}